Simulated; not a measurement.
{"formula": "KScW2O8", "space_group": "C2/c", "property": "band gap", "method": {"name": "HSE06, without phonons or spin–orbit coupling, but for the values that name the coupling", "program": "dft"}, "notes": ["The change that spin–orbit coupling makes to the gap is from HSE06 made self-consistent with it.", "Coordinates of k are in the reciprocal axes of the conventional cell."], "caution": "The crystal's structure or ground state is in some doubt; see the notes after the results.", "structure": {"cell": {"a": 10.669, "b": 9.993, "c": 7.37, "beta": 130.92}, "sites": [["K", "4e", 0, 0.2004, 0.25], ["Sc", "4e", 0, 0.7756, 0.25], ["W", "8f", 0.1992, 0.5001, 0.73], ["O", "8f", 0.0151, 0.3864, 0.9548], ["O", "8f", 0.131, 0.0959, 0.6985], ["O", "8f", 0.2019, 0.1536, 0.1083], ["O", "8f", 0.1914, 0.4237, 0.4437]], "relaxed_in": "r²SCAN", "starting_structure": "a calculated one from the Materials Project"}, "values": {"band_gap_eV": 4.7, "gap_type": "indirect", "valence_top_at": "zone-boundary point k = (0, 1, 0)", "conduction_bottom_at": "Γ", "least_direct_gap_eV": 4.78, "least_direct_gap_at": "zone-boundary point k = (0, 1, 0)", "band_gap_with_spin_orbit_eV": 4.68, "least_direct_gap_with_spin_orbit_eV": 4.75}, "ground_state": {"method": "r²SCAN", "program": "dft", "energy_above_hull_meV_per_atom": 0, "band_gap_eV": 3.65, "band_gap_with_spin_orbit_eV": 3.63, "magnetic_order": "none"}, "notes_on_the_results": {"notes": ["The remaining notes are on the crystal's structure and ground state.", "Learned potentials relaxed some other structures of this formula and put them higher, and DFT didn't calculate them, so one may still be lower."], "on_the_method": {"known_error": "In our tests on 35 oxides of early transition metals to which it gave over 4 eV, HSE06's gap was always wider than the measured one, mostly an edge of absorption, by 1.0 eV on average."}}, "run_times": {"this_property": ["HSE06 single point with band energies (24 atoms, 3×3×3 k-mesh, bands at 5 k-points): 44 s on 16 vCPUs (Intel Xeon).", "HSE06 single point (24 atoms, 16 k-points): 11 s on 16 vCPUs (Intel Xeon).", "HSE06+SOC single point (24 atoms, 16 k-points): 1.8 min on 16 vCPUs (Intel Xeon).", "Together these used 44 vCPU-minutes."]}}